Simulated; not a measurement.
{"formula": "NaLi2Np3S6", "space_group": "C2/m", "property": "refractive index and optical absorption", "method": {"name": "r²SCAN by independent particles, moved to HSE06's gap, without excitons, local fields, phonons or spin–orbit coupling", "program": "dft", "known_error": "In our test on PbTe, whose gap spin–orbit coupling nearly closes, this method falsely made it a solar cell of 28% efficiency."}, "notes": ["Spin–orbit coupling, which is left out, splits a partly filled f shell, and may change the gap and this spectrum markedly.", "The onsets share the error of HSE06's gap. We have no test on such magnets, and in our tests on four magnetic dioxides of actinides HSE06 missed the measured gap by 0.3 eV on average.", "Coordinates of k are in the reciprocal axes of the conventional cell.", "The remaining notes are on the crystal's structure and ground state.", "A partly filled 5f shell has several states in r²SCAN, and a calculation can end in one that is up to 0.1 eV per atom above the lowest, with another gap and another ranking of the magnetic orders.", "The ground state's moments on neptunium are the spins alone, without the orbital moments that spin–orbit coupling brings. The real moments on neptunium, and their order, may be quite different, or they may vanish.", "r²SCAN puts the filled 5f levels of neptunium too high and the empty ones too low, so the real gap may be much wider than r²SCAN's.", "The ground state's two gaps alone don't show whether spin–orbit coupling has inverted the bands.", "With spin–orbit coupling a gap in r²SCAN is usually too narrow, unless the bands are inverted, so it needn't be nearer the real one than the gap without.", "r²SCAN can choose the wrong magnetic order, or give one to a crystal that really has none."], "caution": "Some of these results are doubtful; see the notes after them.", "structure": {"cell": {"a": 17.253, "b": 4.057, "c": 7.872, "beta": 100.61}, "sites": [["Na", "2a", 0, 0, 0], ["Li", "4i", 0.3319, 0, 0.6623], ["Np", "2c", 0, 0, 0.5], ["Np", "4i", 0.3329, 0, 0.1681], ["S", "4i", 0.1666, 0, 0.5826], ["S", "4i", 0.169, 0, 0.0824], ["S", "4i", 0.4993, 0, 0.2564]], "relaxed_in": "r²SCAN", "starting_structure": "a calculated one from the Alexandria database"}, "values": {"refractive_index_at_long_wavelengths": 2.75, "electronic_permittivity": 7.58, "refractive_index_at_589_nm": 2.71, "refractive_index_at_589_nm_by_polarisation": {"along b": 2.98, "at 37° from c": 2.81, "at 26° from a": 2.51}, "birefringence_at_long_wavelengths": 0.708, "birefringence_at_589_nm": 0.474, "abbe_number": null, "onset_of_direct_absorption_at_1_per_μm_eV": 1.18, "onset_above_band_gap_eV": 0.31, "onset_of_direct_absorption_at_10_per_μm_eV": 1.56, "direct_absorption_at_589_nm_per_μm": 30, "efficiency_of_an_ideal_solar_cell_0.5_μm_thick_by_direct_absorption_percent": 20.7}, "ground_state": {"method": "r²SCAN", "program": "dft", "energy_above_hull_meV_per_atom": 25, "magnetic_order": "ferromagnetic", "kind_of_order_is_decided_in_this_method": false}, "notes_on_the_results": {"notes": ["Spin–orbit coupling takes much of r²SCAN's gap, so this spectrum, which lacks it, may be far from the real one.", "Every transition is moved up by 0.79 eV, which makes the least direct gap 1.15 eV, as in HSE06. The band gap in HSE06 is 0.87 eV, and without phonons nothing is absorbed between the two.", "The transition across r²SCAN's least direct gap, at the zone-boundary point k = (1, 0, 0), is weak: its Kane energy 2|p|²/m is 0.30 eV, as a mean over polarisations. The first transition at that point whose mean Kane energy is 1 eV or more lies 2.96 eV higher.", "Some polarisation reaches 1 per μm at 1.15 eV, and at 1.79 eV all of them do, a spread of 0.64 eV. The first polarisation lies along b and the last at 36° from c, 90° apart.", "Up to 8 eV, the mean ε₂, smoothed by 0.1 eV, has peaks of 7.1 at 2.1 eV, 4.7 at 2.8 eV and 6.7 at 5.1 eV.", "Light of 589 nm lies above the direct gap, so the index there is the real part of a complex one, which we haven't tested and which can change fast with the wavelength. The mean index doesn't rise from 656 nm to 486, where it is 3.12 and 2.39, so it has no Abbe number.", "Sunlight (AM1.5G) offers 52.1 mA/cm² above the band gap of 0.87 eV, of which a film 500 nm thick on a mirror, with no reflection at its front, absorbs 39.3 by direct transitions. With only the radiative loss of a perfect absorber with that gap, a film's efficiency would be 20.7%. That is as uncertain as the absorption near the edge.", "The shift exceeds the gap that it corrects, so the strength of the absorption near the edge is uncertain. Where that absorption is strong, the index is uncertain too, even at long wavelengths. In a magnet one shift for all transitions is crude, and those within an ion's own shell, which colour many such crystals, are missing. Its magnetic order, with its orbitals, has less symmetry than the given structure, and so adds to any difference between polarisations. Domains, or warmth, would average that part out. With Np, spin–orbit coupling could lower the edge by anything from almost nothing to about 1.2 eV, and no value from this spectrum is corrected for that. If p, d or f levels of Np form a band edge, spin–orbit coupling mixes them, which can brighten a weak or forbidden transition, though not one that parity forbids, and can shrink the spread between polarisations. r²SCAN misplaces the f levels of Np, so the transitions from or to them are unreliable.", "The remaining notes are on the crystal's structure and ground state.", "The magnetic order is undecided, since an order that lay near or below parallel spins in rougher runs has no final run on this structure.", "Relaxing the crystal in its magnetic order failed or led to another order, so its structure is not its own minimum.", "A distortion to a lower symmetry shifts atoms by up to 0.02 Å, which is averaged out in the structure that is given."]}, "run_times": {"this_property": ["HSE06 single point with band energies, 2 runs (12 atoms, 30 k-points, bands at 7 k-points, spin-polarised): 6.1 to 40 min each on 16 vCPUs (Intel Xeon).", "PBEsol+U single point, 2 runs (12 atoms, 10 k-points, spin-polarised): 14 s to 3.2 min each on 4 vCPUs (Intel Xeon).", "PBEsol+U search for the lowest filling of the orbitals (12 atoms, 10 k-points, spin-polarised, light settings): 2.5 min on 4 vCPUs (Intel Xeon).", "r²SCAN single point with independent-particle optics, 2 runs (12 atoms, 162 k-points, spin-polarised): 4.9 min (1 k-point for the optics, 52 empty bands) and 21 min (87 empty bands, k·p interpolation between the k-points) on 16 vCPUs (Intel Xeon).", "Together these used 19 vCPU-hours."]}}